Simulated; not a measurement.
{"formula": "Th4Pd10In21", "space_group": "C2/m", "property": "Bader charges", "method": {"name": "r²SCAN, with Bader's analysis of the density", "program": "our DFT code", "known_error": "In our tests on over 100 crystals, our DFT code's and VASP's mean charges of an element differed by 0.01 e in the median, and by about 0.3 e at most, in perchlorates, where our DFT code's match a calculation with all the electrons."}, "notes": ["Sites are numbered by element in the order of the structure's list, and are given only where an element's atoms differ by 0.05 e or more.", "A Bader charge is not an oxidation state: in a salt it's usually smaller, and in an alloy it also counts how the atoms share the space.", "Our own script averages the atoms' charges, and gives any maximum of the density on a bond between two like atoms of a non-metal or metalloid to those atoms.", "Electrons between the atoms, as in an electride, count as an atom's unless the density has a maximum there.", "The values leave out spin–orbit coupling."], "structure": {"cell": {"a": 23.224, "b": 4.514, "c": 17.449, "beta": 124.66}, "sites": [["Th", "4i", 0.2703, 0, 0.6712], ["Th", "4i", 0.3789, 0, 0.1708], ["Pd", "4i", 0.0095, 0, 0.6906], ["Pd", "4i", 0.1555, 0, 0.3865], ["Pd", "4i", 0.2488, 0, 0.8838], ["Pd", "4i", 0.3612, 0, 0.3951], ["Pd", "4i", 0.4763, 0, 0.89], ["In", "2a", 0, 0, 0], ["In", "4i", 0.0424, 0, 0.8696], ["In", "4i", 0.0994, 0, 0.4926], ["In", "4i", 0.1141, 0, 0.2027], ["In", "4i", 0.1312, 0, 0.695], ["In", "4i", 0.2013, 0, 0.0005], ["In", "4i", 0.2478, 0, 0.2055], ["In", "4i", 0.3009, 0, 0.4986], ["In", "4i", 0.3838, 0, 0.9465], ["In", "4i", 0.4374, 0, 0.7049], ["In", "4i", 0.4891, 0, 0.4079]], "relaxed_in": "r²SCAN", "starting_structure": "a calculated one from the Open Quantum Materials Database"}, "values": {"mean_charges_e": {"Th": 1.62, "Pd": -0.95, "In": 0.15}, "charges_of_unlike_sites_e": {"Pd1": -0.96, "Pd2": -0.96, "Pd3": -1.03, "Pd4": -0.96, "Pd5": -0.86, "In1": 0.24, "In2": -0.01, "In3": 0.3, "In4": -0.02, "In5": 0.14, "In6": 0.0, "In7": -0.01, "In8": 0.12, "In9": 0.31, "In10": 0.36, "In11": 0.24}, "mean_basin_volumes_Å3": {"Th": 24.4, "Pd": 21.1, "In": 21.1}}, "ground_state": {"method": "r²SCAN", "program": "our DFT code", "energy_above_hull_meV_per_atom": 3, "magnetic_order": "none"}, "run_times": {"this_property": ["Our DFT code, r²SCAN single point with Bader charges (35 atoms, 135 k-points): 1.7 min on 16 vCPUs (Intel Xeon)."]}}